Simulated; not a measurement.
{"formula": "Rb2KGa3F12", "space_group": "R-3m", "property": "band gap", "method": {"name": "HSE06, without phonons or spin–orbit coupling, but for the values that name the coupling", "program": "dft"}, "notes": ["Coordinates of k are in the reciprocal axes of the conventional cell."], "values": {"band_gap_eV": 8.0, "gap_type": "indirect", "valence_top_at": "zone-boundary point k = (0, 0.5, 1)", "conduction_bottom_at": "Γ", "least_direct_gap_eV": 8.04, "least_direct_gap_at": "Γ", "band_gap_with_spin_orbit_eV": 8.0}, "structure": {"cell": {"a": 7.342, "c": 17.722}, "sites": [["Rb", "6c", 0, 0, 0.3836], ["K", "3a", 0, 0, 0], ["Ga", "9d", 0.5, 0, 0.5], ["F", "18h", 0.1275, 0.8725, 0.1518], ["F", "18h", 0.1449, 0.8551, 0.7319]], "relaxed_in": "r²SCAN", "starting_structure": "a calculated one from the Alexandria database"}, "ground_state": {"method": "r²SCAN", "program": "dft", "energy_above_hull_meV_per_atom": 5, "band_gap_eV": 6.56, "magnetic_order": "none"}, "notes_on_the_results": {"notes": ["Spin–orbit coupling doesn't change the gap in r²SCAN on this structure, and so is taken not to change HSE06's."], "on_the_method": {"known_error": "In our tests on 19 halides to which it gave over 6 eV, HSE06 was 2 eV narrower than the measured gap on average."}}, "run_times": {"this_property": ["HSE06 single point with band energies (18 atoms, 3×3×3 k-mesh, bands at 4 k-points): 19 s on 16 vCPUs (AMD EPYC).", "r²SCAN+SOC single point with band energies (18 atoms, 50 k-points, with a search for the band edges over many further k-points): 12 s on 16 vCPUs (AMD EPYC).", "Together these used 8.3 vCPU-minutes.", "Of these, the runs added for a study of the band edges with spin–orbit coupling (methods run: r²SCAN+SOC) used 3.2 vCPU-minutes.", "A calculation may also rest on runs that weren't added for it."]}}